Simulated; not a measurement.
{"film": "amorphous InGaZnO₄ (cooled at 3 K/ps)", "defect": "an oxygen vacancy", "method": "Plane-wave PAW DFT in VASP 6.6.1, with the potentials In_d, Ga_d_GW, Zn, O and H, at 450 eV, in a periodic amorphous cell of about 72 metal atoms, made self-consistent at the one k-point (¼, ¼, ¼). Each run begins with a rough one in PBEsol, which in a charged cell gives a BRMIX warning, as it starts from neutral atoms. Every run is a single point at a structure that r²SCAN relaxed in our DFT code, in a cell that a learned potential had quenched. A defect's structure is a minimum from a search about one site. It needn't be the lowest there, nor its charge the stable one. The cell has one defect for about 100 O, and a uniform background cancels any charge. Its O are matched to the perfect film's by the least movement, which also names any vacant site, and a distance from the defect is from the nearest of that site and its H. The O K edge is the absorption of X-rays by one O's 1s electron, in the dipole approximation, as the mean of three polarisations. The cell is made self-consistent, without spin, with a whole 1s electron or half of one taken from that O and from the cell, in the meta-GGA r²SCAN or LAK. With that density held, the empty levels are found at four special k-points. A line's energy is its level, plus the cost in total energy of the whole hole in the same functional, plus one constant for each method, which puts crystalline ZnO's highest peak at 537.6 eV, the median of seven published spectra, which span 1.1 eV. Lines are Gaussians, 1 eV wide at half height, and there are no vibrations or excitations of a second electron. Everything is for 528 to 548 eV. The edge is where the cross-section first reaches 0.25 Mb, the mean energy is weighted by it, and a peak is a maximum that stands out by 3% of the highest. An initial-state shift is the depth of r²SCAN's 1s level with no hole, less the mean in the perfect cell. For that, the levels of the half of the atoms that lie furthest from the defect are aligned with the perfect cell's. The O is the hydroxyl's, or at a vacancy the one within 4 Å whose level the vacancy changes most, up or down. It's compared with the O at the same site of the perfect film. A film's spectrum would be the mean over all its O. The initial-state shifts aren't corrected for the charged defect's periodic images or background. In, Ga and Zn count as bonded to O within 2.65, 2.35 and 2.5 Å, and to H within 2.45, 2.2 and 2.25, and H to O within 1.3.", "film's_making": "The film is modelled by 8 cubic, periodic and stoichiometric cells of 168 atoms, with no surface and no hydrogen of their own. A learned potential cooled each from a melt, at 3 K/ps from 1,900 to 700 K, at no pressure. r²SCAN relaxed the cells to zero pressure, though a cube keeps a shear stress of about 1 GPa, and aged them: it put a vacancy (neutral, and +2) or a proton at each O, or a hydride beside each metal atom, relaxed, undid that and relaxed again, and kept any form that was over 0.04 eV lower with no O–O or metal–metal bond. A wider search can still find lower ones. A sputtered or ALD film isn't made so, and its structure may differ.", "known_errors": "At three sites in r²SCAN with a whole hole, a 3×3×3 mesh in place of the four k-points changed the cross-section by 1% on average, and moved the edge and peaks by at most 0.1 eV, though a faint peak can come or go. No larger cell was tried, and no second code has repeated a spectrum.", "lab_check": "Six measured peaks of crystalline β-Ga₂O₃, In₂O₃ and Mg(OH)₂ were compared with our nearest ones. On the scale that we had fixed beforehand, from the highest peaks of ZnO and MgO, r²SCAN's with a whole hole were 1.0 eV off on average, or 30% of the peaks' spacing, which misses our bar of 15%. That matched different peaks of MgO, so after seeing the spectra we set the scale here on ZnO alone. On it the miss is 0.5 eV (15%) with a whole hole in either functional, which is no fresh test. Half a hole does as well on the oxides, but gives no separate first peak in the hydroxide. The heights weren't checked, and we found no measured spectrum of a film like these or of a defect.", "series": "O K edges: oxygen vacancies in amorphous InGaZnO₄ (cooled at 3 K/ps)", "cell": {"name": "cell 5, site 127", "atoms_with_no_defect": "In24 Ga24 Zn24 O96", "side_Å": 12.88, "film's_density_g/cm³": 5.88}, "charge": "+2", "metals_about_the_vacant_site_in_the_perfect_film": "InGaZn", "atoms_within_4_Å_of_the_defect_or_described_below,_by_their_numbers_in_this_cell,_xyz_in_Å": "the vacant site: 0.00 0.00 0.00; O 129: 0.33 1.13 1.36; Ga 28: 1.84 1.04 0.44; In 3: -0.98 -0.44 2.00; Zn 52: 0.37 -0.26 -2.28; O 110: -1.46 -0.80 -2.12; O 114: 1.63 1.78 -1.28; Zn 69: -1.12 2.34 0.89; O 128: 2.72 -0.57 0.62; O 131: -1.23 2.35 -1.11; O 103: 2.00 -1.02 -2.08; O 113: 0.67 -1.99 2.35; O 122: 0.35 -3.13 -0.26; O 116: -2.32 1.12 1.88; O 118: -1.83 -2.30 1.28; Zn 60: -2.69 1.04 -1.44; In 17: 2.26 -2.42 -0.60; Ga 44: 0.16 2.51 -2.28; O 79: -3.69 -0.22 -0.24; In 0: -2.98 -2.04 -1.01; O 89: -0.05 1.18 -3.57; Ga 41: -0.23 -3.58 1.56; In 15: 2.70 -1.32 2.60", "O": "atom 129", "is": "the most changed O within 4 Å", "neighbours_(and_how_many_O_each_metal_has)": "Ga at 1.77 Å (4 O), Zn at 1.94 Å (4 O), In at 2.15 Å (5 O)", "from_the_defect_Å": 1.8, "in_the_perfect_film": "Ga at 1.85 Å (4 O), Zn at 1.90 Å (4 O), Zn at 2.07 Å (5 O)", "moved_from_there_Å": 0.99, "initial-state_shift_in_r²SCAN_eV": 0.38, "of_which_the_change_from_the_perfect_film_eV": 0.56, "absorption_in_the_perfect_film": {"cross-section_in_Mb_at_every_0.5_eV_from_528_eV": {"r²SCAN, whole hole": "0.00 0.00 0.00 0.00 0.00 0.01 0.04 0.11 0.22 0.38 0.58 0.83 1.11 1.36 1.39 1.11 0.81 0.75 0.73 0.64 0.50 0.41 0.39 0.45 0.53 0.51 0.44 0.36 0.31 0.29 0.31 0.37 0.43 0.46 0.45 0.46 0.46 0.42 0.39 0.39 0.39", "r²SCAN, half a hole": "0.00 0.00 0.00 0.00 0.01 0.03 0.08 0.14 0.20 0.31 0.45 0.60 0.80 1.26 1.64 1.40 1.08 1.05 1.01 0.85 0.69 0.56 0.50 0.56 0.65 0.69 0.62 0.47 0.37 0.34 0.37 0.43 0.48 0.50 0.51 0.52 0.50 0.47 0.46 0.45 0.44", "LAK, whole hole": "0.00 0.00 0.00 0.00 0.00 0.01 0.05 0.12 0.24 0.41 0.62 0.87 1.16 1.36 1.31 1.03 0.78 0.72 0.69 0.59 0.46 0.38 0.36 0.42 0.51 0.51 0.43 0.35 0.30 0.28 0.31 0.36 0.42 0.45 0.44 0.45 0.45 0.40 0.37 0.37 0.38"}, "peaks_in_eV_(and_Mb)": {"r²SCAN, whole hole": "534.8 (1.41), 540.2 (0.54), 545.7 (0.46)", "r²SCAN, half a hole": "535.0 (1.64), 540.5 (0.69), 545.4 (0.52)", "LAK, whole hole": "534.7 (1.38), 540.2 (0.53), 545.7 (0.45)"}, "edge_eV": {"r²SCAN, whole hole": 532.09, "r²SCAN, half a hole": 532.26, "LAK, whole hole": 532.02}, "mean_energy_eV": {"r²SCAN, whole hole": 538.53, "r²SCAN, half a hole": 538.79, "LAK, whole hole": 538.46}}, "absorption_with_the_defect": {"cross-section_in_Mb_at_every_0.5_eV_from_528_eV": {"r²SCAN, whole hole": "0.00 0.00 0.00 0.00 0.00 0.01 0.04 0.12 0.25 0.52 0.85 1.04 1.03 0.92 0.87 0.78 0.67 0.62 0.63 0.65 0.63 0.55 0.50 0.48 0.48 0.53 0.59 0.61 0.52 0.41 0.37 0.37 0.38 0.36 0.38 0.43 0.47 0.46 0.43 0.44 0.43", "r²SCAN, half a hole": "0.00 0.00 0.00 0.00 0.00 0.02 0.06 0.15 0.27 0.44 0.67 0.91 1.02 1.02 1.00 0.96 0.85 0.78 0.78 0.78 0.74 0.70 0.62 0.56 0.58 0.66 0.78 0.76 0.63 0.52 0.47 0.46 0.42 0.41 0.46 0.51 0.52 0.50 0.51 0.51 0.46", "LAK, whole hole": "0.00 0.00 0.00 0.00 0.00 0.01 0.06 0.14 0.31 0.64 0.97 1.07 0.96 0.85 0.81 0.70 0.58 0.55 0.59 0.63 0.61 0.52 0.48 0.46 0.46 0.51 0.59 0.61 0.52 0.41 0.37 0.37 0.36 0.34 0.37 0.44 0.46 0.43 0.41 0.42 0.41"}, "peaks_in_eV_(and_Mb)": {"r²SCAN, whole hole": "533.7 (1.06), 537.6 (0.65), 541.3 (0.61), 546.1 (0.47)", "r²SCAN, half a hole": "534.1 (1.03), 541.2 (0.79), 545.8 (0.53)", "LAK, whole hole": "533.4 (1.07), 537.6 (0.63), 541.3 (0.62), 545.9 (0.46)"}, "edge_eV": {"r²SCAN, whole hole": 531.99, "r²SCAN, half a hole": 531.93, "LAK, whole hole": 531.87}, "mean_energy_eV": {"r²SCAN, whole hole": 538.77, "r²SCAN, half a hole": 539.03, "LAK, whole hole": 538.68}}, "change_from_the_perfect_film_eV": {"edge": {"r²SCAN, whole hole": -0.1, "r²SCAN, half a hole": -0.33, "LAK, whole hole": -0.15}, "mean energy": {"r²SCAN, whole hole": 0.24, "r²SCAN, half a hole": 0.23, "LAK, whole hole": 0.22}}, "run_times": ["r²SCAN ground state, with core levels and field gradients, in VASP, 2 runs (167 to 168 atoms): 863 to 907 s each on 16 vCPUs (AMD EPYC).", "r²SCAN single point with a core hole, and its absorption at that density, in VASP, 2 runs (167 to 168 atoms): 2,225 to 2,490 s each on 16 vCPUs (AMD EPYC).", "r²SCAN single point with half a core hole, and its absorption at that density, in VASP, 2 runs (167 to 168 atoms): 1,429 to 2,489 s each on 16 vCPUs (Intel Xeon).", "LAK single point with a core hole, and its absorption at that density, in VASP, 2 runs (167 to 168 atoms): 2,240 to 3,107 s each on 16 vCPUs (AMD EPYC, Intel Xeon).", "LAK ground state, with core levels and field gradients, in VASP, 2 runs (167 to 168 atoms): 720 to 1,425 s each on 16 vCPUs (Intel Xeon)."]}